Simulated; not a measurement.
{"title": "H₂S(g) → SH* + H*, at two bonded surface atoms (bare Ga and bare As) on GaAs(110)", "sort": "dissociative adsorption", "process": "epitaxy on GaAs from the vapour, or its doping, pretreatment or contamination", "equation": "H₂S(g) → SH* + H*", "surface": "GaAs(110): unreconstructed, and the face of cleavage rather than the usual one of growth. It is clean. The site is two bonded surface atoms (Ga and As), which are bare. In the equation, * marks a group on the surface.", "molecules": ["hydrogen sulfide"], "series": [{"series": "dissociative adsorption, as the reaction changes (crystal: GaAs; face: (110); cover of the other sites: none; at two bonded surface atoms (bare Ga and bare As))", "what_changes": "the reaction", "here": "H₂S(g) → SH* + H*"}, {"series": "dissociative adsorption, as the face changes (reaction: H₂S(g) → SH* + H*; crystal: GaAs; cover of the other sites: none)", "what_changes": "the face", "here": "(110), at two bonded surface atoms (bare Ga and bare As)"}, {"series": "dissociative adsorption, as the crystal changes (reaction: H₂S(g) → SH* + H*; face: (110); cover of the other sites: none; site: two bonded surface atoms)", "what_changes": "the crystal", "here": "GaAs, at two bonded surface atoms (bare Ga and bare As)"}, {"series": "dissociative adsorption, as the site changes (reaction: H₂S(g) → SH* + H*; crystal: GaAs; face: (110); cover of the other sites: none)", "what_changes": "the site", "here": "at two bonded surface atoms (bare Ga and bare As)"}], "method": {"slab": "The slab has 5 atomic layers, and was built at the bulk's r²SCAN+rVV10 lattice constants. Its lowest layer is held, as is the underside's ending of H. The top's reconstruction and cover were chosen, and weren't tested against others. For this record DFT relaxed all but the 24 held atoms of the slab's 72 (Ga₃₀As₃₀H₁₂), in a periodic cell of 11.98 by 11.30 Å at 90° (1.35 nm²) that is 25 Å high.", "dft": "Plane-wave PAW DFT in our DFT code, with a cutoff of 510 eV (around which the plane waves fade out), a 2×2 mesh of k-points shifted from Γ by 0.5 and 0.5 of a step, Gaussian smearing of 0.02 eV and a dipole correction. Each gas is one molecule in a box, at the same cutoff. Structures were converged on r²SCAN+rVV10's own forces, to 0.03 eV/Å unless a doubt says otherwise, by our optimiser, in which a learned potential only chooses the next point. Each energy is then a single point with a search for lower electronic states, magnetic ones included. The values in HSE06-D3(BJ), rev-vdW-DF2, RPBE and ωB97M-V are such single points on r²SCAN+rVV10's structures, and not those methods' own minima or saddles. RPBE has no dispersion term, so can put a state that dispersion binds, as it does a large adsorbed molecule, far too high.", "search": "Paths were searched with the potential PET-MAD (PET-MAD-S 1.6, learned from r²SCAN without spin), with D3(BJ) added. From 2 choices of reacting atoms it relaxed 97 poses with the bonds half made, tried to climb from 14 of them to saddles, and drove the bonds from 10 other starts, and found 8 paths, repeats included. The choices were of these sorts: SH goes to the Ga atom and H to the As atom; SH goes to the As atom and H to the Ga atom. 2 of the lowest paths were then tried in DFT. The record gives one that runs downhill from the gas if there is one, and otherwise the lowest, preferring those without side reactions. Each saddle has a negative curvature in DFT, and was followed down on both sides. A lower path, or another reaction altogether, may exist. Any barrier between the gas and the path's start wasn't searched for in DFT.", "zero_point_terms": "They are harmonic, from the vibrations of 9 atoms at and around the reacting bonds, with all the others held. Each is for r²SCAN+rVV10's own states, and needn't suit a method whose value is between others.", "warnings": "The optimiser's points go through the program's interface for dynamics, which can warn of a trajectory's energy whenever the search jumps to an unrelated structure. A real change of electronic state at a given structure shows against its single point, and is then listed as a doubt."}, "known_errors": ["This sort of step missed our check against measurements. Against 3 measured activation energies of hydrides' and HCl's sticking on Si(001) and Ge(001), with zero-point terms added and the lowest of our mechanisms for each, r²SCAN+rVV10 was off by 0.33 eV on average (98% of their mean size), and too low in each. On the same structures the error was 0.26 eV (77%) in HSE06-D3(BJ), 0.21 eV (62%) in rev-vdW-DF2, 0.19 eV (57%) in RPBE. An apparent activation energy of sticking is only a rough measure of the saddle's energy from the gas.", "In 94 random steps of this kind, a second search with two to four times the tries found a path more than 0.1 eV lower, or one with no barrier, in 6, where barriers averaged 1.0 eV. Six slower ones hadn't ended, and neither search can find a mechanism that wasn't among its routes.", "On our structures, mostly of non-metals, VASP's single points repeated 133 of r²SCAN+rVV10's barriers to 0.008 eV on average (1% of their mean size), and 159 reaction energies to 0.012 eV (1%). A finer k-mesh moved such values by under 0.01 eV on average (under 1%), and by 0.17 eV at most.", "Energies are electronic ones, extrapolated to no smearing, with no zero-point, thermal or entropy terms and no spin–orbit coupling. They hold for this slab and coverage, and the slab's size wasn't varied for this case."], "reacting_bonds": {"site_and_mechanism": "SH goes to the Ga atom and H to the As atom", "bonds_to_form": ["S73–Ga5", "H74–As2"], "bonds_to_break": ["S73–H74"]}, "outcome": "One saddle was found on the path.", "values": [{"quantity": "barrier", "definition": "The energy of the saddle less that of the adsorbed complex. The path itself starts 0.09 eV above the latter, and no barrier between those two was calculated.", "eV": {"r²SCAN+rVV10": 0.98, "HSE06-D3(BJ)": 1.05, "rev-vdW-DF2": 0.98, "RPBE": 0.95, "ωB97M-V": 1.18}, "agreement": "The slab's 4 methods with dispersion span 0.20 eV, or 20% of r²SCAN+rVV10's value.", "zero_point_term_to_add_eV": {"r²SCAN+rVV10": -0.09}}, {"quantity": "saddle's energy from the gas", "definition": "The energy of the saddle less that of the reactants apart. It's negative where the saddle lies below the gas's level.", "eV": {"r²SCAN+rVV10": 0.12, "HSE06-D3(BJ)": 0.09, "rev-vdW-DF2": 0.24, "RPBE": 0.71, "ωB97M-V": 0.42}, "agreement": "The slab's 4 methods with dispersion agree on the sign, and span 0.33 eV, or 275% of r²SCAN+rVV10's value. RPBE, without dispersion, has the same sign as r²SCAN+rVV10.", "zero_point_term_to_add_eV": {"r²SCAN+rVV10": -0.02}}, {"quantity": "reverse barrier", "definition": "The energy of the saddle less that of the path's end.", "eV": {"r²SCAN+rVV10": 1.07, "HSE06-D3(BJ)": 1.14, "rev-vdW-DF2": 1.01, "RPBE": 1.03, "ωB97M-V": 1.36}, "agreement": "The slab's 4 methods with dispersion span 0.35 eV, or 33% of r²SCAN+rVV10's value.", "zero_point_term_to_add_eV": {"r²SCAN+rVV10": -0.07}}, {"quantity": "adsorption energy", "definition": "The energy of the adsorbed complex less that of the reactants apart. It's negative where the gas binds, before it reacts. Only places near the reacting sites were searched.", "eV": {"r²SCAN+rVV10": -0.86, "HSE06-D3(BJ)": -0.96, "rev-vdW-DF2": -0.74, "RPBE": -0.24, "ωB97M-V": -0.76}, "agreement": "The slab's 4 methods with dispersion agree on the sign, and span 0.22 eV, or 26% of r²SCAN+rVV10's value. RPBE, without dispersion, has the same sign as r²SCAN+rVV10.", "zero_point_term_to_add_eV": {"r²SCAN+rVV10": 0.07}}, {"quantity": "reaction energy", "definition": "The energy of the path's end less that of the reactants apart. It's negative where the step releases energy. The product is the minimum in which this path ends, and may not be the lowest.", "eV": {"r²SCAN+rVV10": -0.95, "HSE06-D3(BJ)": -1.05, "rev-vdW-DF2": -0.77, "RPBE": -0.32, "ωB97M-V": -0.94}, "agreement": "The slab's 4 methods with dispersion agree on the sign, and span 0.28 eV, or 29% of r²SCAN+rVV10's value. RPBE, without dispersion, has the same sign as r²SCAN+rVV10.", "zero_point_term_to_add_eV": {"r²SCAN+rVV10": 0.05}}], "rate_constants": {"about": "log₁₀ of rates in s⁻¹ over one saddle at one site, by harmonic transition-state theory. Each takes its method's energies, and r²SCAN+rVV10's quantum vibrations of the atoms that the zero-point terms cover, with those under 50 cm⁻¹ raised to that. The spread is that of the methods with dispersion. It isn't the whole error, since tunnelling, other paths, anharmonic motion and the other atoms' entropy are left out. None is given where a barrier is too low for the theory, or from a molecule that the method binds by under 3kT. They haven't been checked against measurements, and aren't rates of growth or etching.", "tables": [{"of": "From the gas over the saddle. It's for a free site and an ideal gas at 1 Torr, and holds while adsorbed molecules mostly desorb again. None is given where they would mostly fill the site.", "rates": [{"celsius": 400, "log10_per_second": {"r²SCAN+rVV10": 1.3, "HSE06-D3(BJ)": 1.5, "rev-vdW-DF2": 0.4, "RPBE": -3.1, "ωB97M-V": -1.0}, "spread_in_decades": 2.5}, {"celsius": 550, "log10_per_second": {"r²SCAN+rVV10": 1.6, "HSE06-D3(BJ)": 1.7, "rev-vdW-DF2": 0.8, "RPBE": -2.1, "ωB97M-V": -0.3}, "spread_in_decades": 2.0}, {"celsius": 700, "log10_per_second": {"r²SCAN+rVV10": 1.7, "HSE06-D3(BJ)": 1.9, "rev-vdW-DF2": 1.1, "RPBE": -1.3, "ωB97M-V": 0.1}, "spread_in_decades": 1.8}]}, {"of": "From the adsorbed complex over the saddle. The molecule can desorb instead, so this doesn't rank gases by how readily they react.", "rates": [{"celsius": 400, "log10_per_second": {"r²SCAN+rVV10": 6.1, "HSE06-D3(BJ)": 5.6, "rev-vdW-DF2": 6.1, "RPBE": 6.3, "ωB97M-V": 4.6}, "spread_in_decades": 1.5}, {"celsius": 550, "log10_per_second": {"r²SCAN+rVV10": 7.4, "HSE06-D3(BJ)": 6.9, "rev-vdW-DF2": 7.4, "RPBE": null, "ωB97M-V": 6.1}, "spread_in_decades": 1.3}, {"celsius": 700, "log10_per_second": {"r²SCAN+rVV10": 8.3, "HSE06-D3(BJ)": 7.9, "rev-vdW-DF2": 8.3, "RPBE": null, "ωB97M-V": 7.2}, "spread_in_decades": 1.1}]}, {"of": "Backwards from the path's end over the saddle.", "rates": [{"celsius": 400, "log10_per_second": {"r²SCAN+rVV10": 5.2, "HSE06-D3(BJ)": 4.6, "rev-vdW-DF2": 5.6, "RPBE": 5.4, "ωB97M-V": 3.0}, "spread_in_decades": 2.6}, {"celsius": 550, "log10_per_second": {"r²SCAN+rVV10": 6.6, "HSE06-D3(BJ)": 6.1, "rev-vdW-DF2": 6.9, "RPBE": 6.8, "ωB97M-V": 4.8}, "spread_in_decades": 2.1}, {"celsius": 700, "log10_per_second": {"r²SCAN+rVV10": 7.5, "HSE06-D3(BJ)": 7.1, "rev-vdW-DF2": 7.8, "RPBE": 7.7, "ωB97M-V": 6.0}, "spread_in_decades": 1.8}]}]}, "states": {"about": "All of these are r²SCAN+rVV10's, unless a key names another method. An atom's number is its place in the cell, and a bonded neighbour is any atom within about 1.3 times the sum of the covalent radii, which at a saddle can be a mere contact. Energies count from the surface before the step, with any arriving gas far away. An imaginary wavenumber is from DFT's curvature along a direction that the optimiser's model gave, so its size is a lower limit. Stiff vibrations are the harmonic ones above 1300 cm⁻¹, of the atoms around the reacting bonds alone. A slab's gap and edges are those of the whole thin slab at its k-points, surface states and underside included, so they aren't the material's own. Those points omit Γ, so they can overstate even the slab's gap, and serve only to compare states. Where a molecule has no bound empty level, its LUMO is a state of its box. The dipole is the whole cell's, and is positive where its positive end is on top.", "in_order": [{"state": "the surface before the step", "is": "a minimum", "bonded_neighbours_Å": {"As2": "Ga5 2.42, Ga4 2.42, Ga14 2.47", "Ga5": "As17 2.41, As2 2.42, As3 2.42"}, "bader_charges_e": {"As2": -0.63, "Ga5": 0.68}, "gap_eV": {"r²SCAN+rVV10": 1.73, "HSE06-D3(BJ)": 2.11}, "band_edges_from_the_vacuum_eV": {"r²SCAN+rVV10": {"highest_filled": -5.48, "lowest_empty": -3.75}, "HSE06-D3(BJ)": {"highest_filled": -5.66, "lowest_empty": -3.54}}, "dipole_e_Å": -0.12}, {"state": "the arriving gas", "is": "a molecule of H₂S", "lengths_Å": {"S73–H74": 1.34}, "stiff_vibrations_per_cm": [2704, 2718], "bonded_neighbours_Å": {"S73": "H74 1.34, H75 1.34", "H74": "S73 1.34"}, "bader_charges_e": {"S73": 0.05, "H74": -0.03}, "homo_lumo_gap_eV": {"r²SCAN+rVV10": 6.17, "HSE06-D3(BJ)": 6.45}}, {"state": "the adsorbed complex", "is": "a minimum off the path, the lowest that was found with the gas whole, which may lie at another site", "energy_eV": -0.86, "lengths_Å": {"S73–H74": 1.37, "S73–Ga5": 2.51, "H75–As9": 2.54}, "stiff_vibrations_per_cm": [2323, 2364], "bonded_neighbours_Å": {"Ga5": "As17 2.44, As2 2.45, As3 2.45, S73 2.51", "As9": "Ga11 2.42, Ga12 2.42, Ga21 2.48", "S73": "H74 1.37, H75 1.37, Ga5 2.51", "H74": "S73 1.37", "H75": "S73 1.37"}, "bader_charges_e": {"Ga5": 0.77, "As9": -0.69, "S73": -0.11, "H74": 0.08, "H75": 0.08, "sum over the atoms from the gas": 0.04}, "gap_eV": {"r²SCAN+rVV10": 1.77, "HSE06-D3(BJ)": 2.16}, "dipole_e_Å": 0.02}, {"state": "the path's start", "is": "a minimum", "energy_eV": -0.77, "lengths_Å": {"S73–Ga5": 2.56, "H74–As2": 3.27, "S73–H74": 1.35}}, {"state": "the saddle", "is": "a saddle", "energy_eV": 0.12, "lengths_Å": {"S73–Ga5": 2.37, "H74–As2": 1.7, "S73–H74": 1.87}, "angles_deg": {"H74–S73–Ga5": 70, "S73–H74–As2": 130}, "imaginary_wavenumber_per_cm": 832, "stiff_vibrations_per_cm": [2628], "bonded_neighbours_Å": {"As2": "H74 1.70, Ga4 2.41, Ga14 2.46, Ga5 2.47", "Ga5": "S73 2.37, As17 2.41, As3 2.44, As2 2.47", "S73": "H75 1.35, Ga5 2.37", "H74": "As2 1.70"}, "bader_charges_e": {"As2": -0.61, "Ga5": 0.84, "S73": -0.34, "H74": 0.08, "sum over the atoms from the gas": -0.27}, "gap_eV": {"r²SCAN+rVV10": 1.78, "HSE06-D3(BJ)": 2.18}, "dipole_e_Å": -0.17}, {"state": "the path's end", "is": "a minimum", "energy_eV": -0.95, "lengths_Å": {"S73–Ga5": 2.23, "H74–As2": 1.51, "S73–H74": 4.18}, "stiff_vibrations_per_cm": [2189, 2595], "bonded_neighbours_Å": {"As2": "H74 1.51, Ga4 2.43, Ga14 2.46, Ga5 2.55", "Ga5": "S73 2.23, As3 2.43, As17 2.46, As2 2.55", "S73": "H75 1.35, Ga5 2.23", "H74": "As2 1.51"}, "bader_charges_e": {"As2": -0.29, "Ga5": 0.91, "S73": -0.46, "H74": -0.2, "sum over the atoms from the gas": -0.68}, "gap_eV": {"r²SCAN+rVV10": 1.79, "HSE06-D3(BJ)": 2.19}, "dipole_e_Å": -0.28}]}, "structures": {"about": "Positions in Å of the reacting groups and the atoms that hold them, with the vacuum along +z. The slab is periodic in its plane, so two bonded atoms may be printed a cell apart. The minima and saddles are r²SCAN+rVV10's.", "the path's start": "As2 4.00 1.16 15.48; As3 7.98 1.15 15.49; Ga4 2.00 2.33 14.82; Ga5 5.99 2.50 15.03; Ga14 3.99 -0.04 13.35; As17 5.99 4.15 13.25; S73 6.00 4.03 17.09; H74 5.00 3.35 17.69; H75 5.14 4.98 16.60", "the saddle": "As2 4.02 1.33 15.21; As3 7.98 1.15 15.48; Ga4 1.90 2.41 14.78; Ga5 6.10 2.65 15.08; Ga14 3.98 -0.20 13.28; As17 6.02 4.21 13.25; S73 5.58 3.23 17.32; H74 4.50 1.79 16.77; H75 4.59 4.08 17.00", "the path's end": "As2 4.03 1.43 15.12; As3 8.00 1.10 15.52; Ga4 1.83 2.41 14.81; Ga5 6.21 2.73 15.33; Ga14 4.00 -0.11 13.21; As17 6.01 4.12 13.31; S73 6.11 3.86 17.25; H74 3.85 0.48 16.28; H75 5.17 4.74 16.84"}, "run_times": ["relaxations with the learned potential PET-MAD and D3(BJ) (72 atoms): 32 s on 8 vCPUs (AMD EPYC).", "search for the step's paths with the learned potential PET-MAD and D3(BJ) (75 atoms): 743 s on 16 vCPUs (AMD EPYC).", "r²SCAN+rVV10 relaxation in our DFT code, with the learned potential PET-MAD choosing the steps, 4 runs (72 to 75 atoms): 54 to 498 s each on 16 vCPUs (AMD EPYC, Intel Xeon).", "r²SCAN+rVV10 single point in our DFT code, with a search for lower electronic states, 7 runs (72 to 75 atoms): 107 to 362 s each on 16 vCPUs (AMD EPYC, Intel Xeon, Intel Xeon 6975P-C).", "r²SCAN+rVV10 relaxation of a molecule in our DFT code, with the learned potential PET-MAD choosing the steps (3 atoms): 16 s on 8 vCPUs (AMD EPYC).", "r²SCAN+rVV10 single point of a molecule in our DFT code, with a search for lower electronic states (3 atoms): 17 s on 8 vCPUs (AMD EPYC).", "r²SCAN+rVV10 search for saddles and their ends in our DFT code, with the learned potential PET-MAD choosing the steps (75 atoms): 989 s on 16 vCPUs (Intel Xeon).", "rev-vdW-DF2 single point of a molecule in our DFT code, with a search for lower electronic states (3 atoms): 11 s on 8 vCPUs (AMD EPYC).", "RPBE single point of a molecule in our DFT code, with a search for lower electronic states (3 atoms): 8 s on 8 vCPUs (AMD EPYC).", "HSE06-D3(BJ) single point of a molecule in our DFT code, with a search for lower electronic states (3 atoms): 14 s on 8 vCPUs (AMD EPYC).", "ωB97M-V single point of a molecule in our DFT code, with a search for lower electronic states (3 atoms): 28 s on 8 vCPUs (AMD EPYC).", "rev-vdW-DF2 single point in our DFT code, with a search for lower electronic states (72 atoms): 115 s on 16 vCPUs (Intel Xeon).", "RPBE single point in our DFT code, with a search for lower electronic states (72 atoms): 56 s on 16 vCPUs (AMD EPYC).", "HSE06-D3(BJ) single point in our DFT code, with a search for lower electronic states (72 atoms): 862 s on 16 vCPUs (Intel Xeon).", "ωB97M-V single point in our DFT code, with a search for lower electronic states (72 atoms): 2,926 s on 16 vCPUs (AMD EPYC).", "rev-vdW-DF2 single points on 3 structures in our DFT code, with a search for lower electronic states (75 atoms): 296 s on 16 vCPUs (Intel Xeon).", "RPBE single points on 3 structures in our DFT code, with a search for lower electronic states (75 atoms): 364 s on 16 vCPUs (AMD EPYC 9755).", "HSE06-D3(BJ) single points on 3 structures in our DFT code, with a search for lower electronic states (75 atoms): 61 s on one H100.", "ωB97M-V single points on 3 structures in our DFT code, with a search for lower electronic states (75 atoms): 170 s on one H100.", "r²SCAN+rVV10 force constants by finite differences in our DFT code, 4 runs (72 to 75 atoms): 699 to 1,491 s each on 16 vCPUs (AMD EPYC, Intel Xeon).", "r²SCAN+rVV10 force constants by finite differences in our DFT code (3 atoms): 31 s on 8 vCPUs (AMD EPYC)."]}